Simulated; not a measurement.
{"formula": "Ba2La2ZnW2O12", "space_group": "R-3", "property": "electronic permittivity and Born charges", "method": {"name": "HSE06 perturbation theory, with the ions held, on the structure from r²SCAN", "program": "dft", "known_error": "In our tests of HSE06 on 19 crystals without moments, the electronic permittivity was typically 2% from the measured one, and at worst 35% too low."}, "notes": ["The indices and the reflectance, at normal incidence, hold well below the gap and above the vibrations, and the polarisability is by Clausius and Mossotti's relation. A single permittivity is a mean over directions, and the single index and the reflectance follow from the mean electronic permittivity. The principal indices are listed lowest first, and the birefringence is their spread.", "Tensors have x along a and y in the plane of a and b, and a Born tensor is that of the atom at its site's listed position, with a row for each direction of the field. An element's sites are numbered in the structure's order.", "The structure's stability wasn't tested in HSE06.", "The values leave out spin–orbit coupling.", "The remaining notes are on the crystal's structure and ground state.", "In a wide-gap oxide of Ti, V, Nb, Ta, Mo or W, the gap in r²SCAN is typically 0 to 15% below the measured edge of absorption, by our tests."], "values": {"electronic_permittivity": 4.3, "refractive_index": 2.07, "principal_refractive_indices": [2.006, 2.107, 2.107], "birefringence": 0.101, "reflectance_below_the_gap": 0.122, "electronic_polarisability_Å3_per_formula_unit": 32.2, "electronic_permittivity_tensor": [[4.44, 0, 0], [0, 4.44, 0], [0, 0, 4.02]], "born_charges_e": [{"site": "Ba", "mean": 3.1, "tensor": [[3.06, 0.09, 0], [-0.09, 3.06, 0], [0, 0, 3.18]]}, {"site": "La", "mean": 4.06, "tensor": [[4.36, 0.14, 0], [-0.14, 4.36, 0], [0, 0, 3.46]]}, {"site": "Zn", "mean": 2.77, "tensor": [[3.06, -0.18, 0], [0.18, 3.06, 0], [0, 0, 2.2]]}, {"site": "W", "mean": 6.53, "tensor": [[6.85, -0.33, 0], [0.33, 6.85, 0], [0, 0, 5.91]]}, {"site": "O1", "mean": -2.44, "tensor": [[-2.71, -0.8, 0.61], [-0.92, -2.4, 0.58], [0.76, 0.74, -2.19]]}, {"site": "O2", "mean": -2.59, "tensor": [[-2.47, -0.47, 0.62], [-0.48, -2.95, 0.57], [0.52, 0.56, -2.36]]}]}, "structure": {"cell": {"a": 5.698, "c": 27.456}, "sites": [["Ba", "6c", 0, 0, 0.1338], ["La", "6c", 0, 0, 0.293], ["Zn", "3a", 0, 0, 0], ["W", "6c", 0, 0, 0.4185], ["O", "18f", 0.0084, 0.4662, 0.1175], ["O", "18f", 0.0283, 0.4476, 0.2949]], "relaxed_in": "r²SCAN", "starting_structure": "a calculated one from the Open Quantum Materials Database"}, "ground_state": {"method": "r²SCAN", "program": "dft", "energy_above_hull_meV_per_atom": 4, "magnetic_order": "none"}, "run_times": {"this_property": ["HSE06 single point (19 atoms, 16 k-points): 15 s on 16 vCPUs (AMD EPYC).", "HSE06 DFPT permittivity and Born charges with their ground state (19 atoms, 16 k-points): 3.7 min on 16 vCPUs (AMD EPYC).", "Together these used 63 vCPU-minutes."]}}